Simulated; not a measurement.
{"formula": "AlPO4·2H2O", "space_group": "P2_1/c", "property": "refractive index and optical absorption", "method": {"name": "r²SCAN by independent particles, moved to HSE06's gap, without excitons, local fields, phonons or spin–orbit coupling", "program": "dft", "known_error": "In our tests on 54 crystals with direct gaps over 1.2 eV, it missed the refractive index measured below the gap by 3% on average, while Abbe numbers were about a quarter too high, and absorption near the edge was often only half the measured."}, "notes": ["The onsets share the error of HSE06's gap. In our tests on 19 crystals other than halides to which it gave over 6 eV, HSE06 missed the measured gap, mostly an edge of absorption, by 0.65 eV on average, and was usually too narrow.", "The remaining notes are on the crystal's structure and ground state.", "The gap in r²SCAN is typically 20 to 30% too narrow, by our tests."], "structure": {"cell": {"a": 5.167, "b": 9.56, "c": 9.816, "beta": 121}, "sites": [["Al", "4e", 0.102, 0.1769, 0.1971], ["H", "4e", 0.1158, 0.04, 0.7721], ["H", "4e", 0.2944, 0.1657, 0.5004], ["H", "4e", 0.394, 0.5638, 0.322], ["H", "4e", 0.4364, 0.6698, 0.0292], ["P", "4e", 0.2733, 0.6446, 0.682], ["O", "4e", 0.09, 0.6754, 0.7625], ["O", "4e", 0.1296, 0.7163, 0.5193], ["O", "4e", 0.189, 0.557, 0.3044], ["O", "4e", 0.2837, 0.0155, 0.1674], ["O", "4e", 0.3522, 0.1422, 0.4228], ["O", "4e", 0.4053, 0.2027, 0.7124]], "relaxed_in": "r²SCAN", "starting_structure": "a measured one from the Crystallography Open Database"}, "values": {"refractive_index_at_long_wavelengths": 1.55, "electronic_permittivity": 2.4, "refractive_index_at_589_nm": 1.56, "refractive_index_at_589_nm_by_polarisation": {"perpendicular to the ab plane": 1.54, "along b": 1.56, "along a": 1.58}, "birefringence_at_long_wavelengths": 0.032, "birefringence_at_589_nm": 0.032, "abbe_number": 96, "onset_of_direct_absorption_at_1_per_μm_eV": 8.63, "onset_above_band_gap_eV": 1.01, "onset_of_direct_absorption_at_10_per_μm_eV": 9.39, "direct_absorption_at_589_nm_per_μm": 0, "efficiency_of_an_ideal_solar_cell_0.5_μm_thick_by_direct_absorption_percent": 0.0}, "measured": ["Measured: refractive index 1.551 (metavariscite, at 589 nm, least principal value, small grains).", "Measured: refractive index 1.551 (metavariscite, at 589 nm, least principal value).", "Measured: refractive index 1.582 (metavariscite, single crystal, at 589 nm, greatest principal value).", "Measured: refractive index 1.558 (metavariscite, single crystal, at 589 nm, middle principal value).", "Measured on AlPO4(H2O)2 (variscite, Pbca): size of the birefringence 0.03 (at 589 nm).", "Measured on AlPO4(H2O)2 (variscite, Pbca): size of the birefringence 0.031 (at 589 nm)."], "ground_state": {"method": "r²SCAN", "program": "dft", "energy_above_hull_meV_per_atom": 0, "magnetic_order": "none"}, "notes_on_the_results": {"notes": ["Every transition is moved up by 1.22 eV, which makes the least direct gap 7.61 eV, as in HSE06. That is also its band gap.", "The transition across r²SCAN's least direct gap, at Γ, is weak: its Kane energy 2|p|²/m is 0.07 eV, as a mean over polarisations. The first transition at that point whose mean Kane energy is 1 eV or more lies 1.35 eV higher.", "Direct absorption that is under 1 per μm, but can still matter in a thick piece, begins at the least direct gap of 7.61 eV.", "Some polarisation reaches 1 per μm at 8.58 eV, and at 8.89 eV all of them do, a spread of 0.31 eV. The first polarisation lies perpendicular to the bc plane and the last at 14° from c, 77° apart.", "Up to 15 eV, the mean ε₂, smoothed, has a peak of 2.9 at 12.1 eV."]}, "run_times": {"this_property": ["HSE06 single point with band energies (48 atoms, 12 k-points, bands at 4 k-points): 35 s on 16 vCPUs (AMD EPYC).", "r²SCAN single point with independent-particle optics, 2 runs (48 atoms, 54 k-points): 20 s (1 k-point for the optics, 80 empty bands) and 4.2 min (114 empty bands) on 16 vCPUs (AMD EPYC).", "Together these used 82 vCPU-minutes."]}}